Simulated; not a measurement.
{"formula": "CsDyCdSe3", "space_group": "Cmcm", "property": "relaxed structure and ground state", "method": {"name": "rVV10", "program": "VASP 6.6.1", "in_general": "The crystal is relaxed with density functional theory in VASP, a plane-wave PAW code, using rVV10, a nonlocal van der Waals functional, with spin. DFT starts from a learned potential's guess (PET-MAD or PET-OMat) where that lies near the starting structure, and from the starting structure too where the guess goes far. A few collinear magnetic orders are tried wherever a moment survives, and the relaxation keeps the starting symmetry unless such an order lowers it. All this is at 0 K, for perfectly ordered crystals, without zero-point energy, spin–orbit coupling or a Hubbard U. VASP gives the energies, forces and stresses, and our own optimiser moves the atoms and the cell, with the stress corrected for the finite cutoff.", "caveats": ["Holding 4f in the core can leave false steps in formation energy against La and Lu, which keep it in the valence. We haven't measured them in rVV10. A frozen 4f shell overstates the lanthanides' contraction. In our r²SCAN tests against measured cells, insulators' volumes were typically 2% too large with Pr or Nd and 1 to 2% too small with Dy to Tm, against 0.5% too large with Y, La or Lu.", "Our PAW files hold the 4f electrons of Dy in the core, as those of a trivalent ion, so its 4f moments and levels are left out unless a method treats that shell by name."]}, "notes": ["Dy is calculated as trivalent, with its 4f electrons held in the core, so their moment and levels are left out.", "Holding 4f in the core can leave false steps in formation energy against La and Lu, which keep it in the valence. We haven't measured them in rVV10. A frozen 4f shell overstates the lanthanides' contraction. In our r²SCAN tests against measured cells, insulators' volumes were typically 2% too large with Pr or Nd and 1 to 2% too small with Dy to Tm, against 0.5% too large with Y, La or Lu."], "values": {"volume_Å3_per_atom": 31.86, "density_g_per_cm3": 5.6, "formation_energy_eV_per_atom": -1.359, "band_gap_eV": 1.82, "least_direct_gap_eV": 1.82, "magnetic_order_without_4f_moments": "none"}, "structure": {"cell": {"a": 4.303, "b": 15.856, "c": 11.206}, "sites": [["Cs", "4c", 0, 0.2569, 0.25], ["Dy", "4a", 0, 0, 0], ["Cd", "4c", 0, 0.5443, 0.25], ["Se", "4c", 0, 0.9392, 0.25], ["Se", "8f", 0, 0.3769, 0.5427]], "relaxed_in": "rVV10", "starting_structure": "a measured one from the Crystallography Open Database", "before_relaxation": {"space_group": "Cmcm", "cell": {"a": 4.242, "b": 15.827, "c": 11.083}, "sites": [["Cs", "4c", 0, 0.2574, 0.25], ["Dy", "4a", 0, 0, 0], ["Cd", "4c", 0, 0.5417, 0.25], ["Se", "4c", 0, 0.9402, 0.25], ["Se", "8f", 0, 0.3798, 0.5453]]}}, "measured": ["Measured at 153 K: a = 4.242 Å, b = 15.827 Å and c = 11.083 Å (Mitchell et al., Inorganic Chemistry, 2003; COD 4313794). The relaxed volume is 2.8% larger. In the measured cell, the relaxed fractional coordinates put every atom within 0.06 Å of its measured place."], "notes_on_the_results": {"notes": ["Relaxed CsDyCdSe₃: space group Cmcm, 12 atoms in the primitive cell, 31.86 Å³ per atom, 5.60 g/cm³", "Neighbours: Cs has 8 Se (2 at 3.60, 2 at 3.79 and 4 at 3.81 Å). Dy has 6 Se (4 at 2.94 and 2 at 2.96 Å) [DySe₆ octahedron, angles 86 to 94°]. Cd has 4 Se (2 at 2.64 and 2 at 2.72 Å) [CdSe₄ tetrahedron, angles 104 to 123°]. Se1 has 2 Cd at 2.72 Å, 2 Dy at 2.96 Å and 2 Cs at 3.60 Å. Se2 has 1 Cd at 2.64 Å, 2 Dy at 2.94 Å and 3 Cs (1 at 3.79 and 2 at 3.81 Å). The shortest Dy–Cd distance is 3.60 Å and Cs–Cd 4.00 Å.", "Formation energy: −1.359 eV per atom, from bcc Cs (space group Im-3m), hcp Dy (space group P6_3/mmc), hcp Cd (space group P6_3/mmc) and trigonal Se (space group P3_121).", "Magnetism: no moments survive from a start with parallel spins. Dy's 4f moment is left out, since its 4f electrons are held in the core.", "Band gap (rVV10): 1.82 eV, direct, at Γ."]}, "run_times": {"this_calculation": ["VASP, rVV10 single point, 2 runs (12 atoms): 83 s (20 k-points, spin-polarised, light settings) and 2.1 min (81 k-points) on 16 vCPUs (Intel Xeon).", "The learned potential PET-OMat, finite-difference Hessian to precondition DFT's relaxation (12 atoms): 9 s on 4 vCPUs (Intel Xeon).", "VASP, rVV10 relaxation (12 atoms, 20 k-points, 4 steps): 2.7 min on 16 vCPUs (AMD EPYC).", "VASP, rVV10 single point with band energies (12 atoms, 24 k-points, bands at 53 k-points): 3.6 min on 16 vCPUs (Intel Xeon).", "Together these used 2.6 vCPU-hours."]}}